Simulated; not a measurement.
{"formula": "AgCuZnSnTe4", "space_group": "I-4", "property": "point defect", "of": {"defect": "Li on Zn's site"}, "method": {"name": "HSE06 supercell at one k-point, with the atoms held where r²SCAN+rVV10 left them after a search in PBEsol, and corrected for its size", "program": "VASP 6.6.1, with our DFT code for the band gap and the permittivities, and pydefect 0.10.1 for the correction", "known_error": "Only two deep acceptors' levels were checked, which were 0.06 and 0.13 eV deeper than measured; those tests had no host whose gap r²SCAN closes."}, "notes": ["Charges from +1 to −1 were calculated, in a supercell of 48 atoms whose images lie 11.6 Å apart. There, at one mean-value k-point, away from Γ, VASP relaxed eight defect structures with PBEsol, and then, with r²SCAN+rVV10, the best at each charge that the defect held. A relaxation stops, often at its first step in the second functional, once it is predicted to gain under 4 meV more in the first or 8 meV in the second, and that gain is counted. One that runs out of steps may have up to 50 meV left. The size correction (after Kumagai and Oba) uses a static permittivity of 10.8 to 11.4 by axis, from our DFT code's perturbation theory with r²SCAN. That functional gives this crystal next to no gap, so the permittivity is a rough one, from a coarse k-mesh that avoids the points of high symmetry, and with the response to a field in HSE06.", "A shallow level's depth isn't the hybrid's own, since the model takes its mass and permittivity from the study in r²SCAN.", "The remaining notes are on the crystal's structure and ground state.", "r²SCAN+rVV10 puts Cu's and Ag's filled d levels too high, so such a compound's gap is typically 0.6 to 1.1 eV too narrow, and can close."], "caution": "Some of these results are doubtful; see the notes after them.", "values": {"host_band_gap_eV": 0.44, "stable_charges": [0, -1], "transition_levels": [{"charges": "0/-1", "above_valence_band_eV": 0.06, "below_conduction_band_eV": 0.38, "kind": "shallow acceptor"}]}, "structure": {"cell": {"a": 6.198, "c": 12.423}, "sites": [["Ag", "2a", 0, 0, 0], ["Cu", "2b", 0, 0, 0.5], ["Zn", "2c", 0, 0.5, 0.25], ["Sn", "2d", 0, 0.5, 0.75], ["Te", "8g", 0.2263, 0.2468, 0.3807]], "relaxed_in": "r²SCAN+rVV10", "starting_structure": "a calculated one from the Open Quantum Materials Database"}, "ground_state": {"method": "r²SCAN+rVV10", "program": "our DFT code", "energy_above_hull_meV_per_atom": 26, "magnetic_order": "none"}, "notes_on_the_results": {"notes": ["VASP then ran HSE06 on two of the defect's structures and on the perfect cell, with the atoms held. Those are the states that were stable in r²SCAN or might become so, and the hybrid hasn't tested any other charge. The valence-band top is the perfect cell's highest level, moved by r²SCAN's step from its k-point to the true top, and the gap of 0.4 eV is HSE06's by our DFT code. Spin–orbit coupling is left out, and may narrow that gap by up to a few tenths of an eV.", "As the Fermi level rises through the gap, the defect's charge goes from 0 to −1. (0/−1) is shallow: no deeper state of its hole was found, and a hydrogen-like model with a calculated band mass of 0.54 free-electron masses binds it by roughly 0.059 eV. No positive state was found to be stable in the gap.", "Counting from the valence-band top, the study from r²SCAN+rVV10's energies, in the same gap, has (0/−1) shallow, about 0.059 eV from the valence-band top by a hydrogen-like model.", "At a charge of −1, it has 4 Te at 2.72 Å, where Zn had 4 Te at 2.66 Å.", "With so narrow a gap in r²SCAN the bands are far from parabolic, so the band mass is rough, and so is a shallow level's depth. Only the nearest neighbours are listed, so longer bonds may be left out.", "In r²SCAN+rVV10 the crystal's bands meet or nearly do, so its step to the valence-band top is rough."]}, "run_times": {"this_property": ["Our DFT code, r²SCAN single point, 2 runs (8 atoms): 9 s (36 k-points) and 49 s (432 k-points) on 4 vCPUs (Intel Xeon).", "Our DFT code, r²SCAN single point with band energies, 3 runs (8 atoms): from 30 s (75 k-points, bands at 4 k-points) to 54 s (200 k-points, bands at 143 k-points) on 4 vCPUs, summing to 1.9 min.", "Our DFT code, r²SCAN single point with band energies (8 atoms, 200 k-points, bands at 476 k-points): 4 s on one H100 GPU.", "Our DFT code, HSE06 single point with band energies, 2 runs (8 atoms, 75 k-points): 65 s (bands at 3 k-points) and 1.9 min (bands at 2 k-points) on 16 vCPUs (AMD EPYC).", "Our DFT code, HSE06 single point (8 atoms, 75 k-points): 60 s on 16 vCPUs (Intel Xeon 6975P-C).", "Our DFT code, r²SCAN DFPT permittivity and Born charges with their ground state, stopped by an error (8 atoms, 32 k-points): 14 s on 16 vCPUs (AMD EPYC).", "Our DFT code, HSE06 DFPT permittivity and Born charges with their ground state (8 atoms, 32 k-points): 26 min on 16 vCPUs (Intel Xeon 6975P-C).", "Our DFT code, r²SCAN DFPT Γ-point phonons with their ground state (8 atoms, 32 k-points): 63 min on 4 vCPUs (Intel Xeon 6975P-C).", "pydefect, finite-size charge corrections, 8 runs: 2 to 3 s each on 4 vCPUs, summing to 22 s.", "Its runs, timed or not, include those on the perfect crystal, and the semilocal search for the defect's structures."]}}